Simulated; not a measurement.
{"formula": "Cu3Au3Zn", "space_group": "P6_3/m", "property": "electric field gradients and quadrupole couplings", "method": {"name": "r²SCAN", "program": "dft", "known_error": "These runs use's own PAW data, which differ from the ground state's."}, "notes": ["The gradients are for atoms at rest. Vzz is the tensor's principal value of largest size. A coupling is the size of eQVzz/h, for the isotope's tabulated quadrupole moment Q (Stone, IAEA, INDC(NDS)-0833, 2021).", "Spin–orbit coupling is left out, which can move the gradients at and beside Au. In our tests it moved some heavy elements' by next to nothing, and Bi's in Bi₂Se₃ by over half."], "caution": "Some of these results are doubtful; see the notes after them.", "structure": {"cell": {"a": 7.301, "c": 4.391}, "sites": [["Cu", "6h", 0.0449, 0.2205, 0.25], ["Au", "6h", 0.4525, 0.3622, 0.25], ["Zn", "2c", "1/3", "2/3", 0.25]], "relaxed_in": "r²SCAN", "starting_structure": "a calculated one from the Alexandria database"}, "values": {"sites": {"Cu": {"Vzz_1e21_V_per_m2": -1.22, "asymmetry": 0.99, "isotope": "63Cu", "quadrupole_coupling_size_MHz": 6.51, "highest_NQR_line_MHz": 3.75}, "Au": {"Vzz_1e21_V_per_m2": -4.52, "asymmetry": 0.39, "Vzz_axis": "at right angles to c", "isotope": "197Au", "quadrupole_coupling_size_MHz": 59.8, "highest_NQR_line_MHz": 30.7}, "Zn": {"Vzz_1e21_V_per_m2": -0.75, "asymmetry": 0.0, "isotope": "67Zn", "quadrupole_coupling_size_MHz": 2.22, "highest_NQR_line_MHz": 0.667}}}, "ground_state": {"method": "r²SCAN", "program": "dft", "energy_above_hull_meV_per_atom": 17, "magnetic_order": "none"}, "notes_on_the_results": {"notes": ["At Au, a coarser mesh of k-points changes the gradient by 11%.", "By Löwdin's projections in the DFT code, Au's d orbitals hold 9.77 electrons, and dxy + dx²−y² − (dxz + dyz)/2 − dz² is +0.01, with z along the axis of Vzz. These counts move charge from anions to cations, so they compare only between sites with like neighbours, and to about 0.03 electron. A positive imbalance makes Vzz more positive, but uneven p orbitals, which aren't counted, often outweigh it.", "The gradient at Au is less sure than the known error says. Those of linear gold(I) were 11 to 38% too small, and those of square-planar gold(III) up to 1.9 mm/s off, most of all where the measured one is near zero.", "At Cu and Zn, a coarser mesh of k-points may change the gradient by up to a quarter, or by 0.04 × 10²¹ V/m² where it is small.", "Where the asymmetry is near 1, Vzz's sign and axis say little."]}, "run_times": {"this_property": ["r²SCAN single point with electric field gradients (14 atoms, 1,125 k-points): 37 s on 4 vCPUs (Intel Xeon).", "r²SCAN single point with electric field gradients on a coarser k-mesh as a check (14 atoms, 539 k-points): 24 s on 4 vCPUs (Intel Xeon).", "r²SCAN single point (14 atoms, 539 k-points): 13 s on 16 vCPUs (AMD EPYC).", "Together these used 7.5 vCPU-minutes."]}}